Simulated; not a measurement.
{"formula": "Mg5Ir6Sn", "space_group": "Cmmm", "property": "Mössbauer parameters", "of": {"nucleus": "119Sn"}, "method": {"name": "r²SCAN", "program": "dft", "known_error": "In our tests its isomer shifts missed 27 measured ones by 0.12 mm/s on average, and its splittings were typically a quarter off, and too large for tin(II)."}, "notes": ["The parameters are for atoms at rest. Velocities are for the γ ray of 23.87 keV. The splitting has the sign of eQVzz, for the excited level's tabulated quadrupole moment Q of −132 mb (Stone, IAEA, INDC(NDS)-0833, 2021).", "The isomer shift is against CaSnO₃ or SnO₂, from the density at the nucleus by a straight line that is fitted to the measured shifts of 27 sites. How well it ranks similar crystals hasn't been tested.", "Spin–orbit coupling is left out, which can move the gradients at and beside Ir and Sn. In our tests it moved some heavy elements' by next to nothing, and Bi's in Bi₂Se₃ by over half.", "Where the asymmetry is near 1, the signs and Vzz's axis say little."], "values": {"sites": {"Sn": {"isomer_shift_mm_per_s": 1.05, "quadrupole_splitting_mm_per_s": -0.05, "Vzz_1e21_V_per_m2": 0.49, "asymmetry": 0.84, "Vzz_axis": "along c"}}}, "structure": {"cell": {"a": 4.404, "b": 13.198, "c": 6.21}, "sites": [["Mg", "2a", 0, 0, 0], ["Mg", "4i", 0, 0.3341, 0], ["Mg", "4j", 0, 0.3303, 0.5], ["Ir", "4l", 0, 0.5, 0.2488], ["Ir", "8n", 0, 0.1668, 0.2478], ["Sn", "2d", 0, 0, 0.5]], "relaxed_in": "r²SCAN", "starting_structure": "a calculated one from the Alexandria database"}, "ground_state": {"method": "r²SCAN", "program": "dft", "energy_above_hull_meV_per_atom": 39, "magnetic_order": "none"}, "notes_on_the_results": {"notes": ["At Sn, a coarser mesh of k-points changes the quadrupole splitting by 0.01 mm/s.", "By Löwdin's projections, Sn's valence shell holds 1.36 s and 3.06 p electrons, of which the p orbital along the axis of Vzz holds 1.01 electrons, and the two across it 1.02 each on average. These counts move charge from anions to cations, so they compare only between sites with like neighbours, and to about 0.03 electron. In our tests an imbalance of under 0.2 electron followed the gradient poorly. In a few test crystals an s electron was worth about +3.6 mm/s of shift, and a p electron −0.4.", "The remaining notes are on the crystal's structure and ground state.", "Spin–orbit coupling takes the ground state's density of states at the Fermi level from 0.36 to 0.46 per eV per atom."]}, "run_times": {"this_property": ["r²SCAN single point with electric field gradients (12 atoms, 1,050 k-points): 16 s on 16 vCPUs (AMD EPYC).", "r²SCAN single point with electric field gradients (12 atoms, 480 k-points): 23 s on 4 vCPUs (AMD EPYC).", "r²SCAN single point (12 atoms, 480 k-points): 38 s on 4 vCPUs (AMD EPYC).", "Together these used 8.3 vCPU-minutes."]}}